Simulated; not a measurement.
{"material": "amorphous Al₅₅Si₄₅ oxide", "family": "silicate glasses and oxynitrides", "design": {"base": "Al", "second": "Si", "second_percent": 45, "third": null, "third_percent": 0, "fourth": null, "fourth_percent": 0, "nitrogen": 0}, "nominal_atomic_percent": {"Al": 20.18, "O": 63.3, "Si": 16.51}, "method": "One cell of this glass, which learned potentials quenched from the melt and DFT then relaxed. One cell's values scatter about the glass's. Springs kept the hot anions from pairing. So fast a quench leaves more disorder than a real glass has, and the composition may really crystallise or unmix. VASP then calculated the cells in r²SCAN+rVV10 at one k-point, without spin. A cell counts as relaxed if no force is over 0.15 eV/Å. A learned potential proposes how the ions follow a strain or a field, and directions in which it slides are pinned. That can leave one cell's modulus a fifth too high. The moduli are Voigt's averages, an upper bound. Neighbours are counted within 1.32 times the cation's usual distance to its three nearest anions, and their means are over the cations. The mean bond length averages each kind of bond's median. The formation energy is from the elements' crystals and molecules, whose runs had their own cutoff and k-meshes, with no correction. The electrons' responses are plain r²SCAN's. The spectrum is of independent electrons on a finer mesh, with the empty bands raised by HSE06's shift. Tauc's line is fitted where α is 30,000 to 200,000 per cm, and no gap is given where it ends well below the cells' lowest transitions. The index is at 633 nm, from ε∞ in a finite field, with that spectrum's dispersion.", "check_against_measurements": {"summary": "Against measurements on dense films and bulk glasses of oxides and oxynitrides, this method's mean error, and its root-mean-square error in a change, were: density 1% low and 5% (45 cases); Young's modulus 18% low and 21% (29 cases); index 1% high and 3% (34 cases); dielectric constant κ 3% low and 37% (76 cases); Tauc gap 13% low and 23% (31 cases, and 1 with no value). Over amorphous materials of all sorts, they were 1% high and 2% for 50 bond lengths, and 1% high and 13% for 53 coordination numbers. No formation energy or thermal conductivity was compared.", "properties": {"density": {"bar": "met", "least_change_taken_as_resolved": "12%"}, "Young's modulus": {"bar": "missed, with an error in a change of 21% (23% among films), against a bar of 11% and 64% for predicting no change", "least_change_taken_as_resolved": "26%"}, "refractive index": {"bar": "missed, with an error in a change of 4.1% among films, against a bar of 3.5% and 19% for predicting no change", "least_change_taken_as_resolved": "7%"}, "dielectric constant κ": {"bar": "missed, with an error in a change of 37% (45% among films), against a bar of 15% and 90% for predicting no change", "least_change_taken_as_resolved": "45%"}, "Tauc gap": {"bar": "missed, with an error in a change of 23%, against a bar of 9% and 39% for predicting no change", "least_change_taken_as_resolved": "26%"}, "mean bond length": {"bar": "missed, with an error in a change of 2.7% among films, against a bar of 2% and 22% for predicting no change", "least_change_taken_as_resolved": "4%"}, "mean coordination number": {"bar": "missed, with an error in a change of 13% (15% among films), against a bar of 10% and 69% for predicting no change", "least_change_taken_as_resolved": "17%"}}}, "atoms_in_the_cell": {"Al": 20, "O": 64, "Si": 17}, "density_g_per_cm3": 2.563, "mean_coordination": 4.162, "mean_bond_length_angstrom": 1.713, "formation_energy_ev_per_atom": -3.052, "failures": ["It gave no elastic constants. They came out unstable, which this method's noise can cause."], "structure_from_the_learned_potential": {"cubic_cell_side_angstrom": 10.977, "positions_angstrom": {"Al": [[7.246, 4.328, 2.967], [8.547, 7.594, 3.183], [9.523, 0.894, 6.2], [0.357, 9.462, 6.388], [3.219, 0.876, 2.709], [8.119, 1.689, 8.598], [8.692, 0.69, 0.503], [0.635, 6.04, 6.394], [3.605, 8.717, 3.812], [2.43, 6.042, 3.382], [6.353, 0.636, 6.442], [10.113, 3.174, 7.386], [1.414, 2.389, 9.865], [1.137, 10.325, 2.496], [1.37, 4.993, 8.867], [10.029, 3.605, 4.637], [7.125, 2.085, 4.372], [8.813, 9.09, 7.038], [7.162, 3.459, 10.834], [8.883, 5.736, 1.412]], "O": [[4.554, 0.998, 1.672], [3.676, 9.819, 8.053], [2.959, 3.227, 9.519], [8.261, 2.049, 10.317], [10.19, 7.213, 3.622], [7.816, 4.325, 1.231], [8.296, 3.472, 4.223], [5.478, 2.978, 10.79], [8.242, 3.345, 7.749], [6.12, 7.796, 7.927], [7.931, 1.155, 5.616], [1.616, 10.568, 6.587], [1.829, 7.701, 3.325], [7.096, 0.529, 1.095], [0.897, 3.111, 0.629], [8.739, 7.565, 1.351], [5.758, 4.891, 3.661], [1.255, 8.863, 9.513], [8.139, 5.898, 3.046], [9.698, 1.359, 7.904], [5.238, 9.127, 3.414], [10.494, 5.315, 1.1], [3.162, 3.081, 6.239], [9.936, 7.65, 10.128], [9.946, 1.381, 1.513], [2.816, 10.163, 3.026], [5.696, 2.182, 5.509], [6.52, 2.599, 2.726], [6.865, 5.425, 7.054], [6.475, 0.402, 3.591], [0.392, 6.483, 8.245], [3.178, 10.191, 10.603], [6.414, 9.992, 5.754], [1.909, 5.313, 4.941], [5.428, 3.521, 8.268], [7.313, 4.736, 9.651], [4.38, 5.348, 5.822], [7.889, 9.692, 8.326], [1.14, 0.688, 9.98], [6.139, 7.108, 5.253], [7.856, 9.046, 3.71], [3.469, 1.951, 3.999], [1.595, 5.437, 10.483], [2.143, 5.252, 7.307], [0.872, 9.783, 0.911], [1.429, 1.151, 2.323], [4.085, 0.538, 6.215], [5.609, 9.807, 9.711], [10.925, 3.276, 3.16], [0.624, 7.769, 5.694], [7.371, 8.063, 10.271], [9.096, 10.022, 0.082], [10.444, 8.806, 7.792], [4.308, 1.151, 9.221], [3.372, 8.964, 5.528], [0.41, 3.467, 8.701], [9.762, 10.171, 5.972], [8.353, 7.544, 6.472], [0.264, 9.677, 3.865], [6.672, 1.016, 8.052], [4.006, 6.804, 3.688], [10.449, 4.71, 6.129], [10.434, 2.309, 5.764], [2.043, 5.075, 2.058]], "Si": [[4.566, 2.736, 9.478], [8.78, 8.47, 10.951], [1.011, 4.845, 0.866], [6.862, 7.001, 6.713], [6.701, 8.858, 9.028], [0.22, 2.245, 1.965], [6.903, 4.292, 8.175], [1.56, 10.16, 10.49], [0.056, 7.918, 9.013], [4.068, 1.984, 5.448], [3.183, 10.159, 6.566], [0.431, 8.091, 4.042], [6.489, 9.767, 4.144], [4.219, 10.535, 9.408], [5.166, 6.029, 4.564], [6.071, 1.129, 2.109], [2.978, 4.659, 6.053]]}}, "structure_relaxed_by_dft": {"cubic_cell_side_angstrom": 10.975, "positions_angstrom": {"Al": [[7.244, 4.325, 2.971], [8.553, 7.59, 3.177], [9.524, 0.897, 6.198], [0.358, 9.467, 6.356], [3.219, 0.876, 2.71], [8.119, 1.689, 8.594], [8.7, 0.692, 0.494], [0.635, 6.043, 6.396], [3.606, 8.711, 3.804], [2.442, 6.038, 3.372], [6.346, 0.631, 6.446], [10.115, 3.179, 7.377], [1.398, 2.39, 9.857], [1.136, 10.329, 2.511], [1.37, 4.997, 8.863], [10.034, 3.613, 4.636], [7.128, 2.09, 4.383], [8.825, 9.091, 7.047], [7.163, 3.453, 10.832], [8.877, 5.726, 1.412]], "O": [[4.559, 0.99, 1.677], [3.659, 9.812, 8.059], [2.949, 3.225, 9.519], [8.267, 2.055, 10.313], [10.197, 7.211, 3.61], [7.809, 4.317, 1.236], [8.302, 3.468, 4.218], [5.481, 2.965, 10.778], [8.243, 3.348, 7.749], [6.115, 7.801, 7.925], [7.928, 1.154, 5.626], [1.62, 10.573, 6.568], [1.84, 7.701, 3.316], [7.11, 0.549, 1.099], [0.894, 3.11, 0.62], [8.744, 7.558, 1.349], [5.761, 4.888, 3.669], [1.253, 8.858, 9.527], [8.134, 5.897, 3.046], [9.697, 1.362, 7.9], [5.236, 9.133, 3.406], [10.485, 5.306, 1.098], [3.161, 3.075, 6.25], [9.916, 7.647, 10.1], [9.948, 1.38, 1.508], [2.814, 10.163, 3.033], [5.699, 2.186, 5.514], [6.511, 2.602, 2.74], [6.864, 5.429, 7.054], [6.486, 0.404, 3.595], [0.4, 6.487, 8.238], [3.171, 10.193, 10.615], [6.409, 9.987, 5.756], [1.908, 5.312, 4.932], [5.42, 3.52, 8.258], [7.305, 4.734, 9.652], [4.375, 5.347, 5.824], [7.897, 9.688, 8.335], [1.125, 0.687, 9.979], [6.134, 7.115, 5.256], [7.859, 9.04, 3.708], [3.471, 1.94, 4.008], [1.588, 5.446, 10.477], [2.138, 5.242, 7.303], [0.865, 9.781, 0.93], [1.431, 1.154, 2.327], [4.103, 0.532, 6.224], [5.601, 9.808, 9.712], [10.926, 3.278, 3.157], [0.629, 7.763, 5.688], [7.358, 8.059, 10.278], [9.092, 10.018, 0.077], [10.459, 8.81, 7.776], [4.29, 1.149, 9.206], [3.377, 8.961, 5.523], [0.404, 3.47, 8.695], [9.752, 10.174, 5.971], [8.357, 7.55, 6.475], [0.279, 9.675, 3.893], [6.668, 1.017, 8.058], [4.011, 6.807, 3.689], [10.443, 4.713, 6.126], [10.433, 2.309, 5.753], [2.039, 5.065, 2.058]], "Si": [[4.556, 2.734, 9.47], [8.776, 8.463, 10.946], [1.01, 4.846, 0.86], [6.863, 7.005, 6.713], [6.696, 8.86, 9.033], [0.226, 2.249, 1.959], [6.9, 4.291, 8.171], [1.548, 10.16, 10.501], [0.059, 7.92, 9.004], [4.072, 1.982, 5.458], [3.188, 10.156, 6.563], [0.443, 8.08, 4.038], [6.491, 9.765, 4.145], [4.206, 10.532, 9.413], [5.166, 6.03, 4.568], [6.075, 1.131, 2.117], [2.973, 4.655, 6.05]]}}, "run_times": ["melt and quench on the learned potential PET-MAD-S 1.6 (with VASP's single points, to correct its pressure), 6 runs (98 to 101 atoms): 2,714 to 7,546 s each on 4 vCPUs (AMD EPYC, Intel Xeon).", "r²SCAN+rVV10 relaxation in VASP, 6 runs (98 to 101 atoms): 190 to 338 s each on 16 vCPUs (AMD EPYC, Intel Xeon).", "r²SCAN response to a field in VASP, 4 runs (98 to 101 atoms): 876 to 1,297 s each on 16 vCPUs (AMD EPYC).", "r²SCAN+rVV10 force constants in VASP, 4 runs (98 to 101 atoms): 350 to 578 s each on 16 vCPUs (AMD EPYC, Intel Xeon).", "r²SCAN+rVV10 elastic constants in VASP, 5 runs (98 to 101 atoms): 525 to 817 s each on 16 vCPUs (AMD EPYC, Intel Xeon).", "HSE06 levels in VASP, 4 runs (98 to 101 atoms): 114 to 176 s each on 16 vCPUs (AMD EPYC).", "r²SCAN optical spectrum in VASP, 4 runs (98 to 101 atoms): 331 to 542 s each on 16 vCPUs (AMD EPYC, Intel Xeon).", "r²SCAN+rVV10 elastic constants in VASP, with no result: 901 s on 16 vCPUs (AMD EPYC)."]}